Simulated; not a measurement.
{"formula": "Y2AgSi2", "space_group": "C2/m", "property": "relaxed structure and formation energy", "method": {"name": "r²SCAN", "program": "dft", "known_error": "On alloys and other crystals with few anions or none in our tests, it missed measured formation enthalpies by 0.05 eV per atom and volumes by 1.5% on average. Its competing phases and elements may have used any of our builds. Put on one zero, their energies agreed within 0.13 meV per atom in nine of ten, but about one magnetic run in fifty ended in another state."}, "notes": ["A learned potential took the relaxation's first steps, and DFT finished it. No distortion of lower symmetry was looked for, except any that an order of spins or orbitals brings, so the crystal may be unstable against one.", "The hull is built from a list of measured and predicted phases of these elements, in the same method. Most of those were relaxed by a learned potential and then loosely by DFT, which in a few left the potential's cell as it was.", "In our tests the cohesive energies of 22 transition metals missed by 0.4 eV per atom on average, and a compound carries its elements' errors in proportion.", "The states at the Fermi level are averaged over about 0.1 eV.", "A label such as Y1 counts that element's sites, in the structure's order.", "The formation energy is relative to hcp Y (ferromagnetic in r²SCAN, unlike the real metal; the moments lower that metal by about 40 meV per Y atom), fcc Ag and diamond Si."], "caution": "Some of these results are doubtful; see the notes after them.", "structure": {"cell": {"a": 10.847, "b": 4.264, "c": 10.201, "beta": 118.37}, "sites": [["Y", "4i", 0.0032, 0, 0.1815], ["Y", "4i", 0.1883, 0, 0.6001], ["Ag", "4i", 0.2752, 0, 0.1348], ["Si", "4i", 0.375, 0, 0.9316], ["Si", "4i", 0.483, 0, 0.6101]], "relaxed_in": "r²SCAN", "before_relaxation": {"source": "a calculated one from the Alexandria database", "space_group": "C2/m", "cell": {"a": 10.775, "b": 4.302, "c": 10.196, "beta": 117.97}, "sites": [["Y", "4i", 0.0019, 0, 0.1809], ["Y", "4i", 0.1866, 0, 0.6005], ["Ag", "4i", 0.2769, 0, 0.1387], ["Si", "4i", 0.3736, 0, 0.9309], ["Si", "4i", 0.4754, 0, 0.6076]]}}, "values": {"formation_energy_eV_per_atom": -0.704, "energy_above_hull_meV_per_atom": 40, "cohesive_energy_eV_per_atom": 4.79, "band_gap_eV": 0.0, "states_at_fermi_level_per_eV_per_atom": 0.23, "unenhanced_sommerfeld_coefficient_mJ_per_K2_per_mol_of_atoms": 0.54, "density_g_per_cm3": 5.47, "volume_Å3_per_atom": 20.76, "magnetic_order": "antiferromagnetic", "kind_of_order_is_decided_in_this_method": true, "net_moment_μB_per_formula_unit": 0.0, "dimensions_of_bonding": 3, "is_polar": false, "nearest_neighbours_Å": {"Si–Si": 2.39, "Ag–Si": 2.57, "Y–Si": 2.96}, "neighbours": {"Y1": "6 Si (2 at 2.96, 2 at 3.01 and 2 at 3.10 Å), 4 Ag (2 at 3.13 and 2 at 3.20 Å) and 5 Y at 3.67 to 3.76 Å [1 more Si at 3.70 Å]", "Y2": "6 Si at 2.97 to 3.15 Å, 2 Ag at 3.32 Å and 7 Y at 3.60 to 3.76 Å", "Ag": "4 Si (2 at 2.57, 1 at 2.68 and 1 at 2.76 Å), 6 Y (2 at 3.13, 2 at 3.20 and 2 at 3.32 Å) and 2 Ag at 3.31 Å", "Si1": "1 Si at 2.39 Å, 3 Ag (2 at 2.57 and 1 at 2.76 Å) and 5 Y (1 at 3.00, 2 at 3.01 and 2 at 3.10 Å) [1 more Y at 3.70 Å]", "Si2": "1 Si at 2.44 Å, 1 Ag at 2.68 Å and 7 Y at 2.96 to 3.15 Å"}, "lowest_mixture_of_other_formulas": [{"formula": "YAgSi", "space_group": "P-62m", "share_of_atoms": 0.6, "formation_energy_eV_per_atom": -0.641, "structure_is_from": "the Materials Project"}, {"formula": "YSi", "space_group": "Cmcm", "share_of_atoms": 0.4, "formation_energy_eV_per_atom": -0.9, "structure_is_from": "the Materials Project"}], "energy_above_that_mixture_meV_per_atom": 40}, "notes_on_the_results": {"notes": ["Another structure of this formula, one from OQMD in space group P4/mbm, lies 3 meV per atom below the crystal, which counts as a tie, and has nearly the same volume.", "DFT often gives a metal weak moments that the real one lacks, so this one's may not be real.", "It has no gap, as the valence and conduction bands overlap, by at least 0.35 eV."]}, "run_times": {"relaxation_and_ground_state": ["The learned potential PET-MAD, first guess at the structure, which DFT may not use (10 atoms): 11 s on 4 vCPUs (AMD EPYC).", "r²SCAN single point, 2 runs (10 atoms): 6 s (160 k-points, light settings) and 9 s (60 k-points, spin-polarised) on 4 vCPUs (AMD EPYC).", "r²SCAN single point, 15 runs (spin-polarised): from 5 s (10 atoms, 160 k-points, light settings) to 41 s (20 atoms, 80 k-points, light settings) on 16 vCPUs, summing to 5.2 min.", "r²SCAN relaxation, 2 runs (spin-polarised): 14 s (10 atoms, 200 k-points, 6 steps) and 19 s (20 atoms, 108 k-points, 5 steps) on 16 vCPUs (AMD EPYC).", "r²SCAN single point with band energies, 3 runs (20 atoms, 270 k-points, spin-polarised): from 36 s (bands at 168 k-points) to 49 s (bands at 39 k-points) on 16 vCPUs, summing to 2.1 min.", "Together these used 2.1 vCPU-hours."]}}